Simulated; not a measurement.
{"formula": "PuOF2", "space_group": "C2/c", "property": "band gap", "method": {"name": "HSE06, without phonons or spin–orbit coupling", "program": "dft", "known_error": "We have no test on such magnets, and in our tests on four magnetic dioxides of actinides HSE06 missed the measured gap by 0.3 eV on average."}, "notes": ["Spin–orbit coupling, which is left out, splits a partly filled f shell, and may change this gap markedly.", "The remaining notes are on the crystal's structure and ground state.", "A partly filled 5f shell has several states in r²SCAN, and a calculation can end in one that is up to 0.1 eV per atom above the lowest, with another gap and another ranking of the magnetic orders.", "r²SCAN puts the filled 5f levels of plutonium too high and the empty ones too low, so the real gap may be much wider than r²SCAN's, as it was by 1.5 to 2 eV in our tests of three dioxides.", "r²SCAN can choose the wrong magnetic order, or give one to a crystal that really has none."], "caution": "The crystal's structure or ground state is in some doubt; see the notes after the results.", "structure": {"cell": {"a": 7.12, "b": 9.195, "c": 4.257, "beta": 111.84}, "sites": [["Pu", "4e", 0, 0.1554, 0.25], ["O", "4e", 0, 0.9128, 0.25], ["F", "8f", 0.1622, 0.3569, 0.5636]], "relaxed_in": "r²SCAN", "starting_structure": "a calculated one from the Alexandria database"}, "values": {"band_gap_eV": 2.77, "gap_type": "direct", "valence_top_at": "Γ", "conduction_bottom_at": "Γ", "least_direct_gap_eV": 2.77, "band_gap_with_spin_orbit_eV": null}, "ground_state": {"method": "r²SCAN", "program": "dft", "energy_above_hull_meV_per_atom": 86, "band_gap_eV": 0.99, "band_gap_with_spin_orbit_eV": 0.95, "magnetic_order": "ferromagnetic", "kind_of_order_is_decided_in_this_method": false}, "notes_on_the_results": {"notes": ["Both edges belong to the majority spin.", "HSE06 with spin–orbit coupling isn't set up here for magnets. The change that the coupling makes in r²SCAN would leave a gap of 2.73 eV, but what it does to this partly filled shell there needn't hold in HSE06.", "The remaining notes are on the crystal's structure and ground state.", "The ground state's moments on plutonium are the spins alone, without the orbital moments that spin–orbit coupling brings. The real moments on plutonium, and their order, may be quite different, or they may vanish.", "The magnetic order is undecided, since the states that were compared may fill their orbitals differently."]}, "run_times": {"this_property": ["HSE06 single point with band energies, 2 runs (8 atoms, 75 k-points, bands at 6 k-points, spin-polarised): 3.7 to 4.0 min each on 16 vCPUs (Intel Xeon).", "PBEsol+U single point, 2 runs (8 atoms, 24 k-points, spin-polarised): 11 to 52 s each on 4 vCPUs (Intel Xeon).", "PBEsol+U search for the lowest filling of the orbitals (8 atoms, 24 k-points, spin-polarised, light settings): 1.7 min on 4 vCPUs (Intel Xeon).", "Together these used 2.3 vCPU-hours."]}}